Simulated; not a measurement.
{"material": "amorphous Al₅₆Zr₃₉Ta₅ oxide", "nominal_atomic_percent": {"Al": 20.4, "O": 63.57, "Ta": 1.82, "Zr": 14.21}, "how_its_cells_were_made": "The learned potential PET-MAD-S 1.6 cooled 6 melts of about 99 atoms (starting temperature 3200 to 4200 K) at 69 to 91 K/ps, with its pressure corrected to DFT's, to 45% of their starting temperature, and then to 300 K in a few ps. VASP, in r²SCAN+rVV10 without spin, then relaxed each glass's atoms and volume at 0 K. Springs kept the hot anions from pairing. So fast a quench leaves more disorder than a real glass has, and the composition may really crystallise or unmix.", "cell": "Number 3 of 6. One cell's values scatter about the glass's.", "atoms_in_the_cell": {"Al": 20, "O": 63, "Ta": 2, "Zr": 14}, "structure": {"method": "A learned potential's quench, last relaxed in r²SCAN+rVV10 by our DFT code.", "cubic_cell_side_angstrom": 10.47, "positions_angstrom": {"Al": [[9.13, 0.53, 7.42], [6.24, 4.54, 8.52], [1.96, 10.13, 5.12], [9.7, 0.76, 3.5], [10.18, 8.82, 5.39], [5.96, 6.53, 6.89], [4.39, 0.07, 4.38], [5.99, 2.24, 6.08], [3.11, 2.87, 5.13], [2.21, 6.62, 9.7], [5.79, 6.92, 4.0], [6.94, 5.24, 1.77], [0.26, 6.19, 7.36], [2.94, 7.27, 4.27], [0.31, 3.64, 3.7], [3.18, 5.21, 6.99], [4.46, 7.13, 1.33], [6.66, 8.7, 10.25], [8.1, 7.42, 8.35], [4.18, 8.75, 8.24]], "O": [[8.32, 1.42, 9.91], [2.46, 3.32, 9.8], [6.36, 8.55, 4.39], [3.33, 9.08, 4.57], [1.1, 9.42, 6.48], [5.81, 8.42, 1.55], [0.96, 6.91, 0.41], [3.06, 6.34, 5.71], [6.38, 5.9, 5.29], [7.4, 3.68, 9.77], [3.19, 8.41, 1.29], [7.4, 0.85, 7.5], [7.23, 6.5, 3.01], [9.44, 4.7, 4.45], [9.75, 2.15, 7.35], [7.82, 7.54, 6.53], [10.35, 0.58, 1.85], [5.61, 1.0, 10.28], [9.59, 8.22, 1.44], [5.22, 1.77, 7.6], [2.96, 1.07, 4.98], [0.35, 3.31, 1.97], [0.95, 9.54, 10.45], [8.92, 9.93, 6.04], [2.97, 0.72, 10.19], [5.06, 3.42, 9.4], [8.15, 2.46, 2.13], [10.31, 7.09, 5.94], [1.88, 3.76, 4.34], [1.79, 5.61, 8.19], [9.81, 7.01, 8.67], [4.85, 2.88, 4.85], [1.6, 1.47, 8.0], [10.11, 4.58, 7.1], [10.17, 4.67, 9.87], [8.65, 5.19, 1.32], [7.88, 7.3, 10.24], [6.98, 3.45, 7.2], [4.95, 8.85, 9.8], [5.24, 8.15, 6.98], [7.28, 8.98, 8.53], [4.28, 6.74, 3.16], [7.06, 6.02, 8.21], [2.62, 8.03, 8.71], [5.11, 0.5, 2.79], [5.73, 0.43, 5.45], [7.37, 2.46, 4.91], [9.08, 8.14, 4.03], [1.49, 7.47, 3.36], [9.93, 10.06, 8.6], [4.79, 5.4, 7.66], [3.49, 10.29, 7.79], [3.33, 2.84, 1.81], [10.01, 2.19, 4.49], [2.45, 0.17, 2.13], [2.88, 3.45, 6.9], [0.47, 9.97, 4.11], [7.67, 9.79, 0.76], [3.35, 5.94, 0.33], [8.03, 0.17, 3.39], [0.19, 2.04, 10.13], [5.93, 3.79, 2.12], [5.66, 5.86, 0.78]], "Ta": [[9.59, 6.5, 0.2], [6.67, 1.93, 9.09]], "Zr": [[3.51, 1.87, 8.54], [7.65, 8.84, 2.63], [8.89, 3.28, 5.98], [1.72, 1.89, 1.14], [8.51, 6.47, 4.86], [9.51, 10.33, 0.13], [1.24, 8.83, 1.97], [4.21, 10.18, 1.03], [6.5, 2.08, 3.14], [4.25, 4.14, 0.67], [1.55, 9.91, 8.53], [6.87, 9.47, 6.39], [9.13, 3.18, 0.55], [0.77, 3.34, 8.52]]}}, "density": {"method": "The volume that VASP's r²SCAN+rVV10 gave after the learned potential's quench.", "known_error": "It was 4% from the measured density (root mean square) in 45 oxide glasses and dense films.", "g_per_cm3": 4.61}, "thermal_conductivity": {"method": "Calculated by the harmonic theory of Allen and Feldman, in r²SCAN+rVV10 without spin, by our plane-wave PAW DFT code. That relaxed the cell's atoms again at its volume, to 0.003 eV/Å, and found its force constants by perturbation theory, at 500 eV and Γ. They were interpolated to 4×4×4 wavevectors, with the long-ranged forces of the Born charges. A mode's diffusivity sums its couplings to the others by the heat flux, and we gave that sum's delta function a Gaussian's standard deviation of 1.4 meV, which is four spacings of the lower half of the modes. The modes have Bose–Einstein statistics, and the structure is frozen at every temperature. Anharmonicity, the long free paths of sound waves, any electrons' heat and a film's interfaces are left out.", "known_error": "It usually reads low, and it failed its check on films. For about 55 bulk oxide glasses at room temperature, it gave a median 0.8 of the measured value, and 0.65 to 1.1 for eight in ten. About a quarter of those were measured as diffusivities, which we multiplied by our own heat capacities. For 19 oxide and nitride films the median was 0.8 too, but that range was 0.5 to 1.6, and it predicted the changes between one laboratory's films no better than assuming none. In–Zn and In–Ga–Zn oxides read 0.45 to 0.75, and no oxide of Hf or Zr could be checked. Other temperatures are nearly unchecked, and the cold values can be much lower still, as Si₃N₄'s was at 100 K.", "at_300_k_w_per_m_k": 1.12, "along_x_y_and_z_at_300_k_w_per_m_k": [1.21, 1.09, 1.06], "by_temperature_w_per_m_k": {"100 K": 0.488, "150 K": 0.721, "200 K": 0.897, "250 K": 1.03, "300 K": 1.12, "400 K": 1.24, "500 K": 1.31, "600 K": 1.35}}, "dielectric_response": {"method": "Perturbation theory in r²SCAN+rVV10 by our DFT code, on a shifted 2×2×2 mesh, with the ions' part from the harmonic modes at Γ. One soft mode can dominate that part in a cell.", "known_error": "These weren't themselves checked against measurements. In 356 oxide cells both constants were a median 2% above those of a method in VASP, whose static constant erred by about 25% against measured oxides. That one was 1.6 to 1.8 times too high for five of nine films with much La or Zr, and only 0.4 to 0.6 of the four highest measured constants, those of Nb₂O₅, SrTa₂O₆, LaLuO₃ and a bismuth borate.", "electronic_dielectric_constant": 3.77, "static_dielectric_constant": 19.8, "mean_born_charges_e": {"Al": 2.91, "O": -2.17, "Ta": 5.45, "Zr": 4.85}}, "run_times": ["r²SCAN+rVV10 relaxation, perturbation theory with a field and Allen–Feldman sums in our DFT code (99 atoms): 425 s on 16 vCPUs (AMD EPYC)."]}